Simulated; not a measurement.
{"formula": "Sc3Hf4N8", "space_group": "C2/m", "property": "relaxed structure and formation energy", "method": {"name": "r²SCAN", "program": "dft", "known_error": "On compounds other than oxides and halides in our tests, it missed measured formation enthalpies by 0.06 eV per atom and volumes by 1.6% on average. Its competing phases and elements may have used any of our builds. Put on one zero, their energies agreed within 0.13 meV per atom in nine of ten, but about one magnetic run in fifty ended in another state."}, "notes": ["A learned potential took the relaxation's first steps, and DFT finished it. No distortion of lower symmetry was looked for, except any that an order of spins or orbitals brings, so the crystal may be unstable against one.", "The values with spin–orbit coupling rest on a further run, with no atom moved. All the others leave it out.", "The hull is built from a list of measured and predicted phases of these elements, in the same method. Most of those were relaxed by a learned potential and then loosely by DFT, which in a few left the potential's cell as it was.", "In our tests the cohesive energies of 22 transition metals missed by 0.4 eV per atom on average, and a compound carries its elements' errors in proportion.", "The states at the Fermi level are averaged over about 0.1 eV.", "A label such as Sc1 counts that element's sites, in the structure's order.", "The formation energy is relative to hcp Sc (ferromagnetic in r²SCAN, unlike the real metal; the moments lower that metal by about 40 meV per Sc atom), hcp Hf and N₂ molecules.", "Our list of phases has no other structure of this formula, so none was compared."], "values": {"formation_energy_eV_per_atom": -1.959, "energy_above_hull_meV_per_atom": 79, "cohesive_energy_eV_per_atom": 7.02, "band_gap_eV": 0.0, "states_at_fermi_level_per_eV_per_atom": 0.11, "unenhanced_sommerfeld_coefficient_mJ_per_K2_per_mol_of_atoms": 0.25, "density_g_per_cm3": 8.77, "volume_Å3_per_atom": 12.13, "magnetic_order": "none", "formation_energy_with_spin_orbit_eV_per_atom": -1.958, "band_gap_with_spin_orbit_eV": 0.0, "states_at_fermi_level_with_spin_orbit_per_eV_per_atom": 0.11, "dimensions_of_bonding": 3, "is_polar": false, "nearest_neighbours_Å": {"Hf–N": 2.15, "Sc–N": 2.23}, "neighbours": {"Sc1": "6 N (2 at 2.26, 2 at 2.27 and 2 at 2.29 Å), 4 Sc at 3.17 Å and 6 Hf (2 at 3.18 and 4 at 3.19 Å) [ScN₆ octahedron, angles 85 to 95°]", "Sc2": "6 N (2 at 2.23, 2 at 2.25 and 2 at 2.26 Å), 8 Hf (2 at 3.17, 4 at 3.18 and 2 at 3.19 Å) and 2 Sc at 3.17 Å [ScN₆ octahedron, angles 85 to 95°]", "Hf1": "6 N (2 at 2.20 and 4 at 2.24 Å), 4 Sc at 3.17 Å and 6 Hf (2 at 3.18 and 4 at 3.19 Å) [HfN₆ octahedron, angles 85 to 95°]", "Hf2": "6 N (2 at 2.15 and 4 at 2.16 Å), 6 Hf (4 at 3.17 and 2 at 3.18 Å) and 6 Sc (2 at 3.18 and 4 at 3.19 Å) [HfN₆ octahedron]", "Hf3": "6 N (2 at 2.24, 2 at 2.25 and 2 at 2.26 Å), 4 Hf (2 at 3.17 and 2 at 3.19 Å) and 6 Sc (4 at 3.18 and 2 at 3.19 Å) [HfN₆ octahedron, angles 86 to 94°]", "N1": "3 Sc (2 at 2.23 and 1 at 2.26 Å) and 3 Hf (1 at 2.24 and 2 at 2.26 Å)", "N2": "3 Hf (1 at 2.16 and 2 at 2.24 Å) and 2 Sc at 2.26 Å", "N3": "4 Hf (1 at 2.16, 1 at 2.24 and 2 at 2.25 Å) and 1 Sc at 2.29 Å", "N4": "2 Hf at 2.15 and 2.20 Å and 3 Sc (2 at 2.25 and 1 at 2.27 Å)"}, "lowest_mixture_of_other_formulas": [{"formula": "Sc3HfN4", "space_group": "Cmmm", "share_of_atoms": 0.533, "formation_energy_eV_per_atom": -2.183, "structure_is_from": "Alexandria"}, {"formula": "Hf3N4", "space_group": "Pnma", "share_of_atoms": 0.467, "formation_energy_eV_per_atom": -1.873, "structure_is_from": "the Materials Project"}], "energy_above_that_mixture_meV_per_atom": 79}, "structure": {"cell": {"a": 8.934, "b": 8.999, "c": 6.357, "beta": 134.62}, "sites": [["Sc", "2a", 0, 0, 0], ["Sc", "4e", 0.25, 0.25, 0], ["Hf", "2b", 0, 0.5, 0], ["Hf", "2d", 0, 0.5, 0.5], ["Hf", "4f", 0.25, 0.25, 0.5], ["N", "4g", 0, 0.2516, 0], ["N", "4h", 0, 0.26, 0.5], ["N", "4i", 0.2604, 0, 0.5052], ["N", "4i", 0.2661, 0, 0.0247]], "relaxed_in": "r²SCAN", "before_relaxation": {"source": "a calculated one from the Alexandria database", "space_group": "C2/m", "cell": {"a": 8.967, "b": 9.026, "c": 6.379, "beta": 134.6}, "sites": [["Sc", "2a", 0, 0, 0], ["Sc", "4e", 0.25, 0.25, 0], ["Hf", "2b", 0, 0.5, 0], ["Hf", "2d", 0, 0.5, 0.5], ["Hf", "4f", 0.25, 0.25, 0.5], ["N", "4g", 0, 0.2515, 0], ["N", "4h", 0, 0.2597, 0.5], ["N", "4i", 0.2606, 0, 0.5055], ["N", "4i", 0.2661, 0, 0.0239]]}}, "notes_on_the_results": {"notes": ["Through its 6 N, Sc1 shares edges with 4 Sc and 6 Hf, and corners with 6 Hf. Through its 6 N, Sc2 shares edges with 2 Sc and 8 Hf, and corners with 6 Sc (Sc–N–Sc 174 to 179°). Through its 6 N, Hf1 shares edges with 4 Sc and 6 Hf, and corners with 6 Sc. Through its 6 N, Hf2 shares edges with 6 Sc and 6 Hf. Through its 6 N, Hf3 shares edges with 6 Sc and 4 Hf, and corners with 6 Hf (Hf–N–Hf 175 to 179°).", "No lower state came from starting with parallel spins."]}, "run_times": {"relaxation_and_ground_state": ["The learned potential PET-MAD, first guess at the structure, which DFT may not use (15 atoms): 13 s on 4 vCPUs (Intel Xeon).", "r²SCAN single point, 5 runs (15 atoms): from 21 s (192 k-points, light settings) to 93 s (192 k-points, spin-polarised, light settings) on 4 vCPUs, summing to 3.8 min.", "r²SCAN relaxation, 2 runs (15 atoms): 26 s (200 k-points, 5 steps) and 26 s (8×8×8 k-mesh, 4 steps) on 16 vCPUs.", "r²SCAN single point with band energies (15 atoms, 6×6×6 k-mesh, bands at 320 k-points): 59 s on 4 vCPUs (Intel Xeon 6975P-C).", "r²SCAN single point with density of states (15 atoms, 5×5×5 k-mesh, 10×10×10 k-mesh for the density of states): 45 s on 4 vCPUs (Intel Xeon 6975P-C).", "r²SCAN+SOC single point with density of states (15 atoms, 5×5×5 k-mesh, 10×10×10 k-mesh for the density of states): 2.2 min on 16 vCPUs (AMD EPYC).", "Together these used 73 vCPU-minutes."]}}